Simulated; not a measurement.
{"formula": "Ni3Pt", "space_group": "Pnma", "property": "band gap", "method": {"name": "HSE06, without phonons or spin–orbit coupling", "program": "dft", "known_error": "In our tests HSE06 closed several narrow gaps, of up to 0.3 eV, and an optical one of 0.75 eV. A zero can also be false where the real crystal has a lower symmetry."}, "notes": ["The remaining notes are on the crystal's structure and ground state.", "r²SCAN can give a metal moments that are too large, or that the real one lacks, and can choose the wrong order."], "values": {"band_gap_eV": 0.0}, "structure": {"cell": {"a": 4.487, "b": 8.361, "c": 5.13}, "sites": [["Ni", "4c", 0.0815, 0.25, 0.1245], ["Ni", "8d", 0.2417, 0.5015, 0.871], ["Pt", "4c", 0.0783, 0.25, 0.6118]], "relaxed_in": "r²SCAN", "starting_structure": "a calculated one from the Alexandria database"}, "ground_state": {"method": "r²SCAN", "program": "dft", "energy_above_hull_meV_per_atom": 32, "band_gap_eV": 0.0, "band_gap_with_spin_orbit_eV": 0.0, "magnetic_order": "ferromagnetic"}, "notes_on_the_results": {"notes": ["Neither spin has a gap at the Fermi level in HSE06.", "The remaining notes are on the crystal's structure and ground state.", "The crystal lies 32 meV per atom above another structure of this formula, one from the Materials Project in space group Pm-3m."]}, "run_times": {"this_property": ["HSE06 single point with band energies (16 atoms, 72 k-points, bands at 13 k-points, spin-polarised): 2.8 min on 16 vCPUs (AMD EPYC).", "HSE06 single point (16 atoms, 72 k-points, spin-polarised): 2.9 min on 16 vCPUs (AMD EPYC).", "Together these used 91 vCPU-minutes."]}}